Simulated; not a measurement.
{"formula": "CeMo2Si2C", "space_group": "P4/mmm", "property": "altermagnetism and spin splitting", "method": {"name": "r²SCAN", "program": "dft", "known_error": "Its classing of a given order agreed with a second analysis for all 137 antiferromagnets in our tests, so it is as sure as the calculated order and structure."}, "notes": ["In the calculated order, spins are opposed in all of the Ce–Ce pairs at 4.22 Å and in none at 5.36 Å. The real crystal's pattern can be another.", "The remaining notes are on the crystal's structure and ground state.", "r²SCAN leaves the 4f electron of trivalent Ce at the Fermi level, which can make an insulator a metal. A partly filled 4f shell has several states in r²SCAN, and a calculation can end in one that is up to 0.1 eV per atom above the lowest.", "r²SCAN can give a metal moments that are too large, or that the real one lacks, and can choose the wrong order."], "structure": {"cell": {"a": 4.218, "c": 5.357}, "sites": [["Ce", "1a", 0, 0, 0], ["Mo", "2e", 0, 0.5, 0.5], ["Si", "2h", 0.5, 0.5, 0.2215], ["C", "1b", 0, 0, 0.5]], "relaxed_in": "r²SCAN", "starting_structure": "a calculated one from the Materials Project"}, "values": {"is_altermagnet": false, "largest_spin_moment_within_a_sphere_μB": 0.7}, "ground_state": {"method": "r²SCAN", "program": "dft", "energy_above_hull_meV_per_atom": 0, "magnetic_order": "antiferromagnetic"}, "notes_on_the_results": {"notes": ["It isn't an altermagnet, since a translation takes one spin's atoms to the other's, which makes the two spins' bands the same at every k-point. None of the orders that were searched is one."]}}